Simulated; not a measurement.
{"formula": "LiLa2OsO6", "space_group": "P2_1/c", "property": "Mössbauer parameters", "of": {"nucleus": "189Os"}, "method": {"name": "r²SCAN", "program": "dft", "known_error": "These runs use the DFT code's usual PAW data, as the ground state did."}, "notes": ["The parameters are for atoms at rest. Velocities are for the γ ray of 36.2 keV. The coupling is eQVzz, for the ground level's tabulated quadrupole moment Q of +860 mb (Stone, IAEA, INDC(NDS)-0833, 2021).", "The hyperfine field rests on the calculated magnetic order, leaves out its orbital and dipolar parts, which can be as large, and isn't given as a value. It has hardly been tested at this nucleus, and may be several times off.", "The isomer shift is against a source of ¹⁸⁹Ir, from the density at the nucleus by a straight line that is fitted to the measured shifts of 5 sites. So few sites, none of them in an alloy, make the known error itself unsure, and three of them are complex ions, which we calculated in salts of our own choice. We haven't compared this nucleus's calculated couplings with measured ones.", "Spin–orbit coupling is left out, which can move the gradients at and beside Os. In our tests it moved some heavy elements' by next to nothing, and Bi's in Bi₂Se₃ by over half.", "The gradients are those of the magnetic state, whose order, uneven filling of the orbitals or slight distortion can give a site a gradient or an asymmetry that the structure's symmetry forbids.", "The gradient at Os depends on how its open d shell is filled, which spin–orbit coupling, left out here, can change. In our tests on four salts of Fe with nearly degenerate d orbitals, the splittings were mostly 1.6 to 3 times too large.", "A range runs over a site's atoms, which the magnetic state makes differ.", "The remaining notes are on the crystal's structure and ground state.", "With spin–orbit coupling a gap in r²SCAN is usually too narrow, so it needn't be nearer the real one than the gap without.", "The magnetic orders were compared without spin–orbit coupling, which is strong on Os, and can change which is lowest.", "r²SCAN can choose the wrong magnetic order, or give one to a crystal that really has none."], "caution": "The crystal's structure or ground state is in some doubt; see the notes after the results.", "structure": {"cell": {"a": 5.562, "b": 5.674, "c": 9.628, "beta": 125.14}, "sites": [["Li", "2a", 0, 0, 0], ["La", "4e", 0.2396, 0.0479, 0.7489], ["Os", "2d", 0.5, 0, 0.5], ["O", "4e", 0.1745, 0.1979, 0.4578], ["O", "4e", 0.2596, 0.7179, 0.455], ["O", "4e", 0.3399, 0.0208, 0.2578]], "relaxed_in": "r²SCAN", "starting_structure": "a calculated one from the Materials Project"}, "values": {"sites": {"Os": {"isomer_shift_mm_per_s": -0.21, "quadrupole_coupling_mm_per_s": {"from": -1.19, "to": -1.02}, "Vzz_1e21_V_per_m2": {"from": -1.67, "to": -1.43}, "asymmetry": {"from": 0.44, "to": 0.5}, "Vzz_axis": "at 45° to its shortest bond (to O)", "contact_hyperfine_field_T": null}}}, "ground_state": {"method": "r²SCAN", "program": "dft", "energy_above_hull_meV_per_atom": 0, "magnetic_order": "antiferromagnetic"}, "notes_on_the_results": {"notes": ["At Os the calculation gives a contact hyperfine field of size 101.6 T.", "By Löwdin's projections in the DFT code, Os's d orbitals hold 5.75 electrons, and dxy + dx²−y² − (dxz + dyz)/2 − dz² is 0.00, with z along the axis of Vzz. These counts move charge from anions to cations, so they compare only between sites with like neighbours, and to about 0.03 electron. A positive imbalance makes Vzz more positive, but uneven p orbitals, which aren't counted, often outweigh it.", "The remaining notes are on the crystal's structure and ground state.", "The ground state's band edges weren't searched for again with spin–orbit coupling, so its gap with that may be too wide.", "Without a U, the gap in r²SCAN of a compound with moments on an open d shell can be several times too narrow."]}, "run_times": {"this_property": ["r²SCAN single point with electric field gradients (40 atoms, 96 k-points, spin-polarised): 3.6 min on 16 vCPUs (Intel Xeon).", "r²SCAN single point (40 atoms, 96 k-points, spin-polarised): 84 s on 16 vCPUs (AMD EPYC).", "Together these used 80 vCPU-minutes."]}}